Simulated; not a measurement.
{"step": "WOF* → WO* + F*", "face": "tetragonal WSi₂(112)", "about": "Part of a network of reactions for the thermal atomic layer deposition of WSi2 on itself. The slab was cut from the crystal at rev-vdW-DF2's lattice (a = 3.226, c = 7.858 Å), and is 8.4 Å thick, with its lowest 57% of atoms held and Si outermost. In rev-vdW-DF2 it had the lowest surface energy of 19 endings of 9 low-index faces that aren't polar, each in its smallest cell, at chemical potentials midway between those of the film's equilibria with its two neighbouring solids. In rev-vdW-DF2's tests of this slab with Cl, CO and an adatom, a finer k-mesh than the energies' moved an energy of adsorption by up to 0.005 eV (0.3%), a wider cell (where the site was the same) by 0.04 eV (2.4%), and more held layers by 0.09 eV (5.5%), where the percentages are of those energies' mean size. Its outer atoms shift off their symmetric places, in patterns that lie within 0.02 eV a cell of one another. The film is taken to be this form of the crystal, though it may grow in another, or be amorphous.", "method": "Plane-wave PAW DFT in our DFT code. rev-vdW-DF2 made the structures and vibrations, from starts that learned potentials proposed, and r²SCAN+rVV10, optB88-vdW and RPBE are single points on those structures. optB88-vdW is close kin to rev-vdW-DF2, so their agreement shows little, and RPBE has no dispersion, so it binds large fragments too weakly. A star marks what is adsorbed. Each fragment is alone in its cell on a clean face, where a film that grows is crowded and rough. Energies are electronic, with no zero-point energy unless they say so. The slab is W24Si60, with its lowest 48 atoms held, in a cell of 1.24 nm² by 25 Å, with a dipole correction. Its k-mesh is 2×2 shifted for structures and 3×3 for energies, which are extrapolated from a Gaussian smearing of 0.2 eV. Each energy had a search for lower electronic states. rev-vdW-DF2's also tested for a magnet, and the other methods have spin only where it found one. Wavenumbers are with the slab held still, so by the reduced mass the stretch of a bond to one of its atoms is too low, by up to about half where that atom is much the lighter. Reactants and products are each at their lowest found, and apart, from runs that aren't among those timed here. Atoms count as bonded within 1.22 times the sum of their covalent radii plus 0.1 Å, and hollows of different stacking aren't told apart.", "search": "The learned potential PET-MAD began 18 scans and 40 guesses with the bonds half made, and refined the lowest, which it also tried at 24 other places. Another learned potential climbed from 32 copies of the lowest tops. DFT tried 1 of the lowest paths, and a lower one may exist. Moves between sites and conformers are taken to be faster than the step. One calculator jumped between all these structures, which is the likely cause of any warning on its trajectory's energy.", "known_errors": ["Against 15 barriers of small molecules on Ru, Rh, Ir and NiAl, derived from measurements (three are those of functionals that match molecular beams, one of them RPBE), the mean absolute error was 0.41 eV (46% of the mean size) in rev-vdW-DF2, 0.50 (55%) in r²SCAN+rVV10, 0.35 (39%) in optB88-vdW and 0.16 (18%) in RPBE. On average rev-vdW-DF2 put the 7 from the gas 0.56 eV (77%) too low, the 5 splittings on the surface 0.29 eV (31%) too low and the 3 recombinations 0.28 eV (22%) too high. In rev-vdW-DF2, 29 differences between them of over 0.2 eV (0.87 on average) were 58% off, and 86% had the right sign. So rev-vdW-DF2 missed our pass mark (0.2 eV and 25%, with differences under 50% off and 85% right in sign). RPBE met it. Trends between faces are barely tested. No measured case had a halogen, a precursor or a large ligand, or was on Mo or a silicide.", "In all 26 whole reactions that were checked against tabulated enthalpies (of metal halides, carbonyls and RuO₄), all four methods put the way from the gaseous precursor to the film too far uphill, by a mean 1.6 to 1.9 eV a molecule (47% to 57% of the mean size). Their spread doesn't show this error, and how it's shared among the steps is unknown.", "A random 162 steps were searched again on PET-MAD alone, about three times as hard and from another seed. In rev-vdW-DF2 its top was over 0.1 eV lower (about 14% of a typical barrier) in 24, and that much higher in 11. Only 10 of the lower ones were converged saddles that lead to the products, and those were at most 0.5 eV lower.", "As a test of the program alone, VASP made r²SCAN+rVV10 single points on the same structures for 1099 steps of smaller fragments without spin. Its barriers differed from our DFT code's by a mean 0.004 eV (0.6% of their mean size), and by at most 0.03."], "outcome": "The top is a saddle that was converged on DFT's forces, with a negative curvature along its mode. DFT relaxations from its two sides gave the structures before and after it. Those could stop at 0.05 eV/Å, so either may be a shelf and no true minimum.", "top_above_the_reactants_eV": {"rev-vdW-DF2": 0.89, "r²SCAN+rVV10": 0.94, "optB88-vdW": 0.9, "RPBE": 0.95, "range": "0.06 eV, 7% of their mean size (0.05 eV without RPBE)"}, "reaction_energy_eV": {"rev-vdW-DF2": -0.36, "r²SCAN+rVV10": -0.3, "optB88-vdW": -0.35, "RPBE": -0.55, "range": "0.25 eV, 64% of their mean size (0.06 eV without RPBE)", "signs": "agree"}, "rates": {"about": "By transition-state theory, at kT/h over the highest in free energy of the top and the two sides, with no tunnelling, diffusion or count of equivalent paths. Where two fragments meet, a constant is per site, and is to be multiplied by both coverages. The adsorbate's atoms vibrate harmonically on a rigid slab, with imaginary modes and those under 50 cm⁻¹ raised to that, which understates the entropy of what is loosely bound.", "°C": [200, 300, 400], "forward": {"rev-vdW-DF2_zero_point_change_to_the_top_eV": -0.02, "rev-vdW-DF2_prefactor_over_the_top_at_300_°C_per_s": "3.9e+12", "log10_rate_constant_per_s": {"rev-vdW-DF2": [3.3, 4.9, 6.1], "r²SCAN+rVV10": [2.8, 4.5, 5.7], "optB88-vdW": [3.2, 4.8, 6.0], "RPBE": [2.7, 4.4, 5.7], "range": [0.6, 0.5, 0.4], "range_without_RPBE": [0.5, 0.4, 0.4]}}, "backward": {"rev-vdW-DF2_zero_point_change_to_the_top_eV": -0.02, "rev-vdW-DF2_prefactor_over_the_top_at_300_°C_per_s": "1.6e+12", "log10_rate_constant_per_s": {"rev-vdW-DF2": [-0.9, 1.4, 3.0], "r²SCAN+rVV10": [-0.8, 1.5, 3.1], "optB88-vdW": [-1.0, 1.3, 3.0], "RPBE": [-3.6, -0.8, 1.1], "range": [2.8, 2.3, 2.0], "range_without_RPBE": [0.2, 0.2, 0.1]}}}, "in_rev-vdW-DF2": {"apart": {"WOF*": "W to 5 Si and 2 W; O to 1 Si", "WO*": "W to 5 Si and 2 W", "F*": "F to 1 Si"}, "along_the_path": {"before": {"eV_against_the_top_on_the_structures_mesh": -0.88, "parting_W1–F2_Å": 1.89, "bonded": "W to 5 Si and 2 W; O to 1 Si"}, "top": {"eV_against_the_top_on_the_structures_mesh": 0.0, "parting_W1–F2_Å": 2.12, "bonded": "W to 5 Si and 2 W; F to 1 Si; O to 1 Si"}, "after": {"eV_against_the_top_on_the_structures_mesh": -0.77, "parting_W1–F2_Å": 3.4, "bonded": "W to 5 Si and 2 W; F to 1 Si; O to 1 Si"}}, "at_the_top": {"bonds_to_the_slab_Å": {"W1–Si(s)": [2.49, 2.51, 2.51, 2.52, 2.68], "W1–W(s)": [3.12, 3.3], "F2–Si(s)": [2.1], "O3–Si(s)": [1.69]}, "own_bonds_Å": {"W1–F2": 2.12, "W1–O3": 1.97}, "bader_charge_e": -1.29, "bader_charges_e": {"W1": 0.79, "F2": -0.73, "O3": -1.34}, "work_function_eV": {"clean": 4.63, "with_it": 4.88}, "d_band_centre_of_the_bonded_atoms_when_clean_eV": -0.31, "largest_move_of_a_slab_atom_Å": 0.2, "wavenumbers_cm-1": "175i 93 107 140 161 220 398 467 597", "structure_Å": "W1 0.00 0.00 0.66; F2 -1.46 0.78 1.98; O3 0.57 -1.67 1.53; Si(s) -0.02 0.13 -1.83; W(s) -0.82 2.60 -1.20; W(s) 2.42 -0.63 -1.21; Si(s) -1.62 -1.51 -0.55; Si(s) 1.54 1.71 -0.34; Si(s) -2.26 0.90 0.04; Si(s) 1.04 -2.41 0.09"}}, "run_times": ["a search for a fragment's poses with the learned potential PET-MAD (87 atoms): 428 s on 16 vCPUs (AMD EPYC).", "a search for a step's saddles with the learned potential PET-MAD (87 atoms): 1,523 s on 16 vCPUs (AMD EPYC).", "rev-vdW-DF2 search for a saddle and its ends in our DFT code, with the learned potential PET-MAD choosing the steps (87 atoms): 671 s on 16 vCPUs (AMD EPYC).", "rev-vdW-DF2 relaxation of a slab in our DFT code (84 atoms): 26 s on 16 vCPUs (AMD EPYC).", "rev-vdW-DF2 single point on a slab in our DFT code, with a search for lower electronic states, 3 runs (84 to 87 atoms): 16 to 277 s each on 16 vCPUs (AMD EPYC).", "r²SCAN+rVV10 single point on a slab in our DFT code, with a search for lower electronic states, 2 runs (84 to 87 atoms): 82 to 197 s each on 16 vCPUs (AMD EPYC).", "optB88-vdW single point on a slab in our DFT code, with a search for lower electronic states, 2 runs (84 to 87 atoms): 29 to 58 s each on 16 vCPUs (AMD EPYC).", "RPBE single point on a slab in our DFT code, with a search for lower electronic states, 2 runs (84 to 87 atoms): 19 to 49 s each on 16 vCPUs (AMD EPYC).", "searches for saddles and their ends with a learned potential, and not DFT (87 atoms): 12 s on one shared H100.", "rev-vdW-DF2 force constants of an adsorbate by finite differences in our DFT code (87 atoms): 298 s on 16 vCPUs (AMD EPYC)."]}